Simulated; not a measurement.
{"formula": "K2ZnBr3Cl", "space_group": "P2_1/m", "property": "spin–orbit splittings at the band edges", "method": {"name": "r²SCAN with spin–orbit coupling", "program": "dft", "known_error": "In our tests on 11 semiconductors with no atom heavier than tellurium, r²SCAN's split-off energies were typically 5% under the measured ones (in Carrier and Wei, arXiv:cond-mat/0403409), while its gaps are usually too narrow, and its spin splittings have had only one test against measurement (Sakano et al., arXiv:1205.3005)."}, "notes": ["The bands, and so the gap, were made self-consistent with spin–orbit coupling, with no atom moved.", "The crystal has an inversion, which with time reversal keeps every level twofold, so no band's spins are split.", "The remaining notes are on the crystal's structure and ground state.", "The gap of a halide in r²SCAN+rVV10 is typically 25 to 35% too narrow, by our tests."], "structure": {"cell": {"a": 6.823, "b": 7.349, "c": 9.102, "beta": 109.18}, "sites": [["K", "2e", 0.194, 0.25, 0.0406], ["K", "2e", 0.3055, 0.25, 0.5786], ["Zn", "2e", 0.7866, 0.25, 0.2192], ["Br", "2e", 0.6196, 0.25, 0.9395], ["Br", "4f", -0.0155, 0.4926, 0.7193], ["Cl", "2e", 0.561, 0.25, 0.3513]], "relaxed_in": "r²SCAN+rVV10", "starting_structure": "a calculated one, made by putting other elements into a structure from the Materials Project or the Crystallography Open Database and relaxing it with the learned potential PET-OMat"}, "values": {"r²SCAN_gap_without_the_coupling_eV": 4.44, "r²SCAN_gap_with_the_coupling_eV": 4.4, "valence_top_at": "Γ", "conduction_bottom_at": "Γ", "valence_spin_splitting_meV": 0, "valence_spin_splitting_coefficient_α_eV_Å": 0, "conduction_spin_splitting_meV": 0, "conduction_spin_splitting_coefficient_α_eV_Å": 0}, "ground_state": {"method": "r²SCAN+rVV10", "program": "dft", "energy_above_hull_meV_per_atom": 5, "magnetic_order": "none"}, "notes_on_the_results": {"notes": ["Without the coupling, neither edge is a threefold level that lies clear of the other bands, so no split-off energy is given."]}, "run_times": {"this_property": ["r²SCAN single point (14 atoms, 24 k-points): 13 s on 4 vCPUs (Intel Xeon).", "r²SCAN single point (14 atoms, 100 k-points): 11 s on 16 vCPUs (Intel Xeon).", "r²SCAN single point with band energies (14 atoms, 24 k-points, bands at 76 k-points): 10 s on 16 vCPUs (Intel Xeon).", "r²SCAN single point with band energies (14 atoms, 24 k-points, bands at 10 k-points): 36 s on 4 vCPUs (Intel Xeon).", "r²SCAN+SOC single point with band energies (14 atoms, 24 k-points, with a search for the band edges over many further k-points): 27 s on 16 vCPUs (Intel Xeon).", "Together these used 16 vCPU-minutes."]}}